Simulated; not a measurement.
{"series": "ZrO2 with 2n Ga on cation sites and n anion vacancies, in a cell of 32 formula units, stress-free", "what_changes": "the number n", "about": "These values are gathered from the members' own records, and the series may have further members that aren't given here. A pair of members is compared in the methods that have both. The methods disagree on it if two put it in opposite orders, each by more than any stated margin, and it's otherwise too close to tell if one is within that margin. Signs are counted likewise. A percentage is null where the mean size is within the margin. Agreement between methods doesn't show that they're right.", "quantities": [{"quantity": "the monoclinic (P2₁/c) phase's energy over the polar phase's, in meV per formula unit", "methods_and_checks": ["DFT, from structures that the learned potential PET-MAD proposed. Each semilocal functional has its own relaxations, and any other method is a single point on those of r²SCAN+rVV10. The nearest checks against measurements follow, for r²SCAN+rVV10. The tetragonal phase's energy over the monoclinic's at 0 K, against the heats of that change in hot HfO2 and ZrO2: 28% too high on 2 values (mark 30%); the change is 98% off. This missed our marks. Whether the dopants with which one lab found a high remanent polarisation (Y, La, Sr, Ba, Nd, Sm and Er) favour polar over monoclinic HfO2, at 6.25%, more than those with a low one (Al, Ga, In, Mg, Co and Ni): 42 of 42 pairs go the right way. This met our marks. The order within either group wasn't tested. Which way HfO2's phases move with more Y, Sr, Ba, Mg or Ce, against experiment: 5 of 6 go the right way. This met our marks. The wrong one is Mg's."], "members": [{"member": "n = 0 (Zr32O64)", "r²SCAN+rVV10": -34.2, "r²SCAN": -50.4, "PBEsol": -52.7, "LDA": -39.5, "HSE06": -62.7, "RPA@r²SCAN": -39.3}, {"member": "n = 1 (Zr30Ga2O63)", "r²SCAN+rVV10": -27.7, "r²SCAN": -44.0, "PBEsol": -45.5, "LDA": -30.8, "HSE06": -58.5}, {"member": "n = 2 (Zr28Ga4O62)", "note": "Its own record lists a doubt. The cell that is listed as the polar phase is strongly distorted, and lies 32% of the way to the tetragonal phase.", "r²SCAN": -16.5, "PBEsol": -22.7, "LDA": -13.2, "HSE06": -22.5}]}, {"quantity": "the tetragonal (P4₂/nmc) phase's energy over the polar phase's, in meV per formula unit", "methods_and_checks": ["DFT, from structures that the learned potential PET-MAD proposed. Each semilocal functional has its own relaxations, and any other method is a single point on those of r²SCAN+rVV10. The nearest checks against measurements follow, for r²SCAN+rVV10. The tetragonal phase's energy over the monoclinic's at 0 K, against the heats of that change in hot HfO2 and ZrO2: 28% too high on 2 values (mark 30%); the change is 98% off. This missed our marks. Whether the dopants with which one lab found a high remanent polarisation (Y, La, Sr, Ba, Nd, Sm and Er) favour polar over monoclinic HfO2, at 6.25%, more than those with a low one (Al, Ga, In, Mg, Co and Ni): 42 of 42 pairs go the right way. This met our marks. The order within either group wasn't tested. Which way HfO2's phases move with more Y, Sr, Ba, Mg or Ce, against experiment: 5 of 6 go the right way. This met our marks. The wrong one is Mg's."], "members": [{"member": "n = 0 (Zr32O64)", "r²SCAN+rVV10": 26.8, "r²SCAN": 30.4, "PBEsol": 26.0, "LDA": 10.1, "HSE06": 31.7, "RPA@r²SCAN": 24.3}, {"member": "n = 1 (Zr30Ga2O63)", "r²SCAN+rVV10": -5.0, "r²SCAN": -0.4, "PBEsol": -4.0, "LDA": -19.9, "HSE06": 1.4}, {"member": "n = 2 (Zr28Ga4O62)", "note": "Its own record lists a doubt. The cell that is listed as the polar phase is strongly distorted, and lies 32% of the way to the tetragonal phase. The cell that is listed as tetragonal is so only on average. It has distorted with the cell's own period, and only 48% of the Hf and Zr that could have eight bonds keep them. An undistorted tetragonal phase would lie higher.", "r²SCAN": -32.6, "PBEsol": -35.2, "LDA": -46.9, "HSE06": -30.6}]}, {"quantity": "the polar phase's gap, in eV", "methods_and_checks": ["DFT, from structures that the learned potential PET-MAD proposed. Each semilocal functional has its own relaxations, and any other method is a single point on those of r²SCAN+rVV10. The gap counts a defect's level. The nearest checks against measurements follow. The HSE06 gap, against a film of Hf0.5Zr0.5O2: 6% too high on 1 value (mark 10%). This met our marks."], "members": [{"member": "n = 0 (Zr32O64)", "r²SCAN+rVV10": 4.4, "r²SCAN": 4.4, "PBEsol": 3.87, "LDA": 3.9, "HSE06": 5.52, "G₀W₀@r²SCAN": 5.76}, {"member": "n = 1 (Zr30Ga2O63)", "r²SCAN+rVV10": 4.02, "r²SCAN": 4.05, "PBEsol": 3.58, "LDA": 3.6, "HSE06": 5.14}, {"member": "n = 2 (Zr28Ga4O62)", "note": "Its own record lists a doubt. The cell that is listed as the polar phase is strongly distorted, and lies 32% of the way to the tetragonal phase.", "r²SCAN+rVV10": 4.26, "r²SCAN": 4.28, "PBEsol": 3.75, "LDA": 3.77, "HSE06": 5.39}], "agreement": {"margin": 0.03, "all methods": {"on_each_member's_sign": {"agree": 3, "disagree": 0}, "on_each_pair's_order": {"agree": 3, "disagree": 0}}, "r²SCAN against r²SCAN+rVV10": {"on_each_member's_sign": {"agree": 3, "disagree": 0}, "on_each_pair's_order": {"agree": 3, "disagree": 0}, "mean_difference": 0.0167, "mean_absolute_difference_as_percent_of_the_mean_size": 0.4, "mean_absolute_difference_in_changes_between_members_as_percent_of_their_mean_size": 7.9}, "PBEsol against r²SCAN+rVV10": {"on_each_member's_sign": {"agree": 3, "disagree": 0}, "on_each_pair's_order": {"agree": 3, "disagree": 0}, "mean_difference": -0.493, "mean_absolute_difference_as_percent_of_the_mean_size": 11.7, "mean_absolute_difference_in_changes_between_members_as_percent_of_their_mean_size": 23.7}, "LDA against r²SCAN+rVV10": {"on_each_member's_sign": {"agree": 3, "disagree": 0}, "on_each_pair's_order": {"agree": 3, "disagree": 0}, "mean_difference": -0.47, "mean_absolute_difference_as_percent_of_the_mean_size": 11.1, "mean_absolute_difference_in_changes_between_members_as_percent_of_their_mean_size": 21.1}, "HSE06 against r²SCAN+rVV10": {"on_each_member's_sign": {"agree": 3, "disagree": 0}, "on_each_pair's_order": {"agree": 3, "disagree": 0}, "mean_difference": 1.12, "mean_absolute_difference_as_percent_of_the_mean_size": 26.6, "mean_absolute_difference_in_changes_between_members_as_percent_of_their_mean_size": 2.6}}}, {"quantity": "the barrier to uniform reversal across the cation planes, in meV per formula unit", "methods_and_checks": ["DFT, from structures that the learned potential PET-MAD proposed. Each semilocal functional has its own relaxations, and any other method is a single point on those of r²SCAN+rVV10. A barrier is its top over the starting state, so it leaves out the larger climb from any lower structure on the way. Barriers have no measured values. The nearest checks against measurements follow, for r²SCAN+rVV10. The steepest slope of a uniform reversal's energy against its polarisation, on the route where it's least, against the coercive fields along c of (111) HfO2 films with Ce, Y or Zr: 7.7 times as large on 5 values (mark 50%). This missed our marks. Films switch by nuclei and moving walls."], "members": [{"member": "n = 0 (Zr32O64)", "r²SCAN+rVV10": 129.1, "r²SCAN": 142.4, "PBEsol": 134.8, "LDA": 130.7, "HSE06": 163.8, "RPA@r²SCAN": 144.0}, {"member": "n = 1 (Zr30Ga2O63)", "r²SCAN+rVV10": 124.1, "r²SCAN": 137.4, "PBEsol": 126.0, "LDA": 122.0, "HSE06": 156.6}, {"member": "n = 2 (Zr28Ga4O62)", "note": "Its own record lists a doubt. The cell that is listed as the polar phase is strongly distorted, and lies 32% of the way to the tetragonal phase. On the route across the cation planes, in r²SCAN+rVV10, r²SCAN, PBEsol and LDA, an atom ends on another site than its own, as when it fills a vacancy. That hop is part of the route's energies and of the charge that it moves.", "r²SCAN": 152.6, "PBEsol": 136.6, "LDA": 134.9, "HSE06": 169.4}]}, {"quantity": "the barrier on the lowest free path found, in meV per formula unit", "methods_and_checks": ["DFT, from structures that the learned potential PET-MAD proposed. Each semilocal functional has its own relaxations, and any other method is a single point on those of r²SCAN+rVV10. A barrier is its top over the starting state, so it leaves out the larger climb from any lower structure on the way. On a free path the rows of atoms needn't reverse in step, so its barrier depends on the cell's size. The main method is r²SCAN+rVV10. The other methods have only the saddle that is highest in the main one. Barriers have no measured values. The nearest checks against measurements follow, for r²SCAN+rVV10. The steepest slope of a uniform reversal's energy against its polarisation, on the route where it's least, against the coercive fields along c of (111) HfO2 films with Ce, Y or Zr: 7.7 times as large on 5 values (mark 50%). This missed our marks. Films switch by nuclei and moving walls."], "members": [{"member": "n = 0 (Zr32O64)", "note": "Its rows are in step at its top.", "r²SCAN+rVV10": 42.2, "r²SCAN": 40.8, "PBEsol": 41.6, "LDA": 38.3, "HSE06": 40.9}, {"member": "n = 1 (Zr30Ga2O63)", "note": "Not every route had a reversed state to search towards.", "r²SCAN+rVV10": 24.1, "r²SCAN": 22.1, "PBEsol": 24.3, "LDA": 26.4, "HSE06": 21.5}, {"member": "n = 2 (Zr28Ga4O62)", "note": "Not every route had a reversed state to search towards. The free path began as the route across the cation planes. Its own record lists a doubt. The cell that is listed as the polar phase is strongly distorted, and lies 32% of the way to the tetragonal phase. On the route across the cation planes, in r²SCAN+rVV10, r²SCAN, PBEsol and LDA, an atom ends on another site than its own, as when it fills a vacancy. That hop is part of the route's energies and of the charge that it moves. r²SCAN+rVV10 found no saddle near the free path's top, which was only relaxed across PET-MAD's path, and wasn't relaxed in other functionals. The free path's top lies at 2.33 eV a cell in PET-MAD and 1.98 in r²SCAN+rVV10, where an atom has moved 0.63 Å from the path. So the search is a poor guide here, and it wasn't tested that this saddle still joins the two states.", "HSE06": 73.0}]}, {"quantity": "the polarisation that reverses across the cation planes, in μC/cm²", "methods_and_checks": ["DFT, from structures that the learned potential PET-MAD proposed. Each semilocal functional has its own relaxations, and any other method is a single point on those of r²SCAN+rVV10. The nearest checks against measurements follow, for r²SCAN+rVV10. The polarisation by the tetragonal route, against spontaneous ones inferred from Y-doped HfO2 films: 12% off on 3 values (mark 20%). This met our marks. That polarisation, against √3 times the remanent one of (111) HfO2 films with Ce, Y or Zr: 2.1 times as large on 5 values (mark 20%); the changes are 46% off; 2 of 2 go the right way. This missed our marks. A remanent value counts only the part of a film that is polar and switches."], "members": [{"member": "n = 0 (Zr32O64)", "r²SCAN+rVV10": 66.5, "r²SCAN": 67.8, "PBEsol": 66.2, "LDA": 66.1}, {"member": "n = 1 (Zr30Ga2O63)", "r²SCAN+rVV10": 71.8, "r²SCAN": 73.2, "PBEsol": 70.9, "LDA": 71.3}, {"member": "n = 2 (Zr28Ga4O62)", "note": "Its own record lists a doubt. The cell that is listed as the polar phase is strongly distorted, and lies 32% of the way to the tetragonal phase. On the route across the cation planes, in r²SCAN+rVV10, r²SCAN, PBEsol and LDA, an atom ends on another site than its own, as when it fills a vacancy. That hop is part of the route's energies and of the charge that it moves.", "r²SCAN": 78.6, "PBEsol": 77.2, "LDA": 78.8}]}]}